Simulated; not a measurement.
{"formula": "Cu4SnP10", "space_group": "R3m", "property": "electronic permittivity and Born charges", "method": {"name": "HSE06 perturbation theory, with the ions held, on the structure from r²SCAN", "program": "dft", "known_error": "In our tests of HSE06 on 19 crystals without moments, the electronic permittivity was typically 2% from the measured one, and at worst 35% too low."}, "notes": ["Those differ slightly, which adds to the error of any difference between the runs, and can by itself fail a check.", "The indices and the reflectance, at normal incidence, hold well below the gap and above the vibrations, and the polarisability is by Clausius and Mossotti's relation. A single permittivity is a mean over directions, and the single index and the reflectance follow from the mean electronic permittivity. The principal indices are listed lowest first, and the birefringence is their spread.", "Tensors have x along a and y in the plane of a and b, and a Born tensor is that of the atom at its site's listed position, with a row for each direction of the field. An element's sites are numbered in the structure's order.", "The structure's stability wasn't tested in HSE06.", "The values leave out spin–orbit coupling."], "caution": "Some of these results are doubtful; see the notes after them.", "values": {"electronic_permittivity": 12.1, "refractive_index": 3.48, "principal_refractive_indices": [3.384, 3.534, 3.534], "birefringence": 0.15, "reflectance_below_the_gap": 0.307, "electronic_polarisability_Å3_per_formula_unit": 51.1, "electronic_permittivity_tensor": [[12.5, 0, 0], [0, 12.5, 0], [0, 0, 11.5]], "born_charges_e": [{"site": "Cu1", "mean": -0.27, "tensor": [[-0.31, 0, 0], [0, -0.31, 0], [0, 0, -0.18]]}, {"site": "Cu2", "mean": 0.05, "tensor": [[0.27, -0.27, -0.21], [-0.27, -0.04, 0.12], [-0.3, 0.17, -0.08]]}, {"site": "Sn", "mean": 2.65, "tensor": [[2.91, 0, 0], [0, 2.91, 0], [0, 0, 2.13]]}, {"site": "P1", "mean": 0.22, "tensor": [[0.19, 0, 0], [0, 0.19, 0], [0, 0, 0.28]]}, {"site": "P2", "mean": -0.57, "tensor": [[-0.4, -0.47, 0.09], [-0.47, -0.94, -0.05], [0.02, -0.01, -0.38]]}, {"site": "P3", "mean": -0.03, "tensor": [[-0.03, 0.14, -0.13], [0.14, 0.13, 0.08], [-0.13, 0.07, -0.19]]}, {"site": "P4", "mean": -0.32, "tensor": [[-0.65, 0.38, 0.84], [0.38, -0.2, -0.49], [0.52, -0.3, -0.1]]}]}, "structure": {"cell": {"a": 7.276, "c": 17.762}, "sites": [["Cu", "3a", 0, 0, 0], ["Cu", "9b", 0.1632, 0.8368, 0.2067], ["Sn", "3a", 0, 0, 0.4279], ["P", "3a", 0, 0, 0.873], ["P", "9b", 0.1631, 0.8369, 0.832], ["P", "9b", 0.1647, 0.8353, 0.7092], ["P", "9b", 0.1713, 0.8287, 0.3326]], "relaxed_in": "r²SCAN", "starting_structure": "a calculated one from the Materials Project"}, "ground_state": {"method": "r²SCAN", "program": "dft", "energy_above_hull_meV_per_atom": 0, "magnetic_order": "none"}, "notes_on_the_results": {"notes": ["The field's first k-mesh was too coarse, so HSE06's response is from a finer one.", "Where the gap without exact exchange is narrow or closed, as it is here, HSE06's electronic permittivity can be far off.", "The remaining notes are on the crystal's structure and ground state.", "At its size, the gap in r²SCAN is typically 20 to 40% too narrow, by our tests, and can be under half the real one."]}, "run_times": {"this_property": ["HSE06 single point (15 atoms, 3×3×3 k-mesh): 15 s on 16 vCPUs (AMD EPYC).", "HSE06 DFPT permittivity and Born charges with their ground state (15 atoms, 3×3×3 k-mesh): 7.0 min on 16 vCPUs (AMD EPYC).", "r²SCAN DFPT permittivity and Born charges with their ground state (15 atoms, 3×3×3 k-mesh): 45 s on 16 vCPUs (AMD EPYC).", "r²SCAN DFPT permittivity and Born charges with their ground state (15 atoms, 108 k-points, 6×6×6 k-mesh for the density and further k-points of its own for the field's response): 98 s on 16 vCPUs (AMD EPYC).", "HSE06 DFPT permittivity and Born charges with their ground state (15 atoms, 5×5×5 k-mesh, further k-points of its own for the field's response): 7.1 min on 32 vCPUs (AMD EPYC).", "Together these used 6.4 vCPU-hours."]}}